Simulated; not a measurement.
{"series": "Core levels of the products of the adsorption of HfCl4 on β-Ga₂O₃(010)", "what_changes": "how the surface is ended", "about": "These values are gathered from the members' own records, and the series may have further members that aren't given here. A pair of members is compared in the methods that have both. The methods disagree on it if two put it in opposite orders, each by more than any stated margin, and it's otherwise too close to tell if one is within that margin. Signs are counted likewise. A percentage is null where the mean size is within the margin. Agreement between methods doesn't show that they're right.", "quantities": [{"quantity": "Hf 4f7/2 binding energy from the clean face's vacuum level, in eV", "methods_and_checks": ["Plane-wave PAW DFT in VASP 6.6.1, as the difference of total energies with and without a core hole, corrected on a surface for the hole's periodic images. Each functional takes the same structure, which r²SCAN+rVV10 in our DFT code relaxed, mostly from a learned potential's proposal. Each element's binding energies are tied to one measured line, so the functionals' agreement on their size shows little, and it's their changes between members that test them. The runs have a frozen core, and on our test molecules r²SCAN's 2p shifts of Al, Si, P and S were on average 6 to 7% larger than all-electron PySCF's, by up to 0.6 eV, and some metals' were off by as large a share or more. A small shift whose initial- and final-state parts nearly cancel can be off by a larger one. A member with unlike atoms of an element gives the sort that its note names. Unless the quantity names an element, that atom can be of another element from one member to the next, as the one that binds comes first. Outside metals each face has its own zero, its vacuum level, so a change of binding energy between faces includes that of their potentials, and spectra wouldn't show it as it stands. Members can differ in their site and coverage, and their own records have the known errors."], "members": [{"member": "bare β-Ga₂O₃(010)", "note": "4f7/2 of Hf in Cl3Hf, bonded to 3 Cl, and to 3 O of the surface; its sort is unchecked against measurements", "r²SCAN": 22.27, "HSE06": 22.25, "PBEsol": 21.88}, {"member": "fluorinated β-Ga₂O₃(010), with 2.9 terminal F and 8.7 bridging F per nm²", "note": "4f7/2 of Hf in Cl3Hf, bonded to 3 Cl, and to 3 F of the surface; its sort is unchecked against measurements", "r²SCAN": 24.25, "HSE06": 24.3, "PBEsol": 23.79}], "agreement": {"margin": 0.1, "all methods": {"on_each_member's_sign": {"agree": 2, "disagree": 0}, "on_each_pair's_order": {"agree": 1, "disagree": 0}}, "HSE06 against r²SCAN": {"on_each_member's_sign": {"agree": 2, "disagree": 0}, "on_each_pair's_order": {"agree": 1, "disagree": 0}, "mean_difference": 0.015, "mean_absolute_difference_as_percent_of_the_mean_size": 0.2, "mean_absolute_difference_in_changes_between_members_as_percent_of_their_mean_size": 3.5}, "PBEsol against r²SCAN": {"on_each_member's_sign": {"agree": 2, "disagree": 0}, "on_each_pair's_order": {"agree": 1, "disagree": 0}, "mean_difference": -0.425, "mean_absolute_difference_as_percent_of_the_mean_size": 1.8, "mean_absolute_difference_in_changes_between_members_as_percent_of_their_mean_size": 3.5}}}, {"quantity": "shift from free HfCl4's Hf bonded to 4 Cl, in eV", "methods_and_checks": ["Plane-wave PAW DFT in VASP 6.6.1, as the difference of total energies with and without a core hole, corrected on a surface for the hole's periodic images. Each functional takes the same structure, which r²SCAN+rVV10 in our DFT code relaxed, mostly from a learned potential's proposal. Each element's binding energies are tied to one measured line, so the functionals' agreement on their size shows little, and it's their changes between members that test them. The runs have a frozen core, and on our test molecules r²SCAN's 2p shifts of Al, Si, P and S were on average 6 to 7% larger than all-electron PySCF's, by up to 0.6 eV, and some metals' were off by as large a share or more. A small shift whose initial- and final-state parts nearly cancel can be off by a larger one. A member with unlike atoms of an element gives the sort that its note names. Unless the quantity names an element, that atom can be of another element from one member to the next, as the one that binds comes first. Outside metals each face has its own zero, its vacuum level, so a change of binding energy between faces includes that of their potentials, and spectra wouldn't show it as it stands. Members can differ in their site and coverage, and their own records have the known errors."], "members": [{"member": "bare β-Ga₂O₃(010)", "note": "4f7/2 of Hf in Cl3Hf, bonded to 3 Cl, and to 3 O of the surface; counted from free HfCl4's Hf bonded to 4 Cl; its sort is unchecked against measurements", "r²SCAN": -2.0, "HSE06": -2.02, "PBEsol": -2.01}, {"member": "fluorinated β-Ga₂O₃(010), with 2.9 terminal F and 8.7 bridging F per nm²", "note": "4f7/2 of Hf in Cl3Hf, bonded to 3 Cl, and to 3 F of the surface; counted from free HfCl4's Hf bonded to 4 Cl; its sort is unchecked against measurements", "r²SCAN": -0.02, "HSE06": 0.03, "PBEsol": -0.1}], "agreement": {"margin": 0.1, "all methods": {"on_each_member's_sign": {"agree": 1, "disagree": 0, "too_close_to_tell": 1}, "on_each_pair's_order": {"agree": 1, "disagree": 0}}, "HSE06 against r²SCAN": {"on_each_member's_sign": {"agree": 1, "disagree": 0, "too_close_to_tell": 1}, "on_each_pair's_order": {"agree": 1, "disagree": 0}, "mean_difference": 0.015, "mean_absolute_difference_as_percent_of_the_mean_size": 3.5, "mean_absolute_difference_in_changes_between_members_as_percent_of_their_mean_size": 3.5}, "PBEsol against r²SCAN": {"on_each_member's_sign": {"agree": 1, "disagree": 0, "too_close_to_tell": 1}, "on_each_pair's_order": {"agree": 1, "disagree": 0}, "mean_difference": -0.045, "mean_absolute_difference_as_percent_of_the_mean_size": 4.5, "mean_absolute_difference_in_changes_between_members_as_percent_of_their_mean_size": 3.5}}}, {"quantity": "Cl 2p3/2 binding energy from the clean face's vacuum level, in eV", "methods_and_checks": ["Plane-wave PAW DFT in VASP 6.6.1, as the difference of total energies with and without a core hole, corrected on a surface for the hole's periodic images. Each functional takes the same structure, which r²SCAN+rVV10 in our DFT code relaxed, mostly from a learned potential's proposal. Each element's binding energies are tied to one measured line, so the functionals' agreement on their size shows little, and it's their changes between members that test them. The runs have a frozen core, and on our test molecules r²SCAN's 2p shifts of Al, Si, P and S were on average 6 to 7% larger than all-electron PySCF's, by up to 0.6 eV, and some metals' were off by as large a share or more. A small shift whose initial- and final-state parts nearly cancel can be off by a larger one. A member with unlike atoms of an element gives the sort that its note names. Unless the quantity names an element, that atom can be of another element from one member to the next, as the one that binds comes first. Outside metals each face has its own zero, its vacuum level, so a change of binding energy between faces includes that of their potentials, and spectra wouldn't show it as it stands. Members can differ in their site and coverage, and their own records have the known errors."], "members": [{"member": "bare β-Ga₂O₃(010)", "note": "2p3/2 of Cl, bonded to 2 Ga of the surface; its sort is unchecked against measurements", "r²SCAN": 205.65, "HSE06": 205.68, "PBEsol": 205.62}, {"member": "fluorinated β-Ga₂O₃(010), with 2.9 terminal F and 8.7 bridging F per nm²", "note": "2p3/2 of Cl, bonded to 2 Ga of the surface; its sort is unchecked against measurements", "r²SCAN": 205.97, "HSE06": 206.02, "PBEsol": 205.94}], "agreement": {"margin": 0.1, "all methods": {"on_each_member's_sign": {"agree": 2, "disagree": 0}, "on_each_pair's_order": {"agree": 1, "disagree": 0}}, "HSE06 against r²SCAN": {"on_each_member's_sign": {"agree": 2, "disagree": 0}, "on_each_pair's_order": {"agree": 1, "disagree": 0}, "mean_difference": 0.04, "mean_absolute_difference_as_percent_of_the_mean_size": 0.0, "mean_absolute_difference_in_changes_between_members_as_percent_of_their_mean_size": 6.3}, "PBEsol against r²SCAN": {"on_each_member's_sign": {"agree": 2, "disagree": 0}, "on_each_pair's_order": {"agree": 1, "disagree": 0}, "mean_difference": -0.03, "mean_absolute_difference_as_percent_of_the_mean_size": 0.0, "mean_absolute_difference_in_changes_between_members_as_percent_of_their_mean_size": 0.0}}}, {"quantity": "shift from free HfCl4's Cl bonded to Hf, in eV", "methods_and_checks": ["Plane-wave PAW DFT in VASP 6.6.1, as the difference of total energies with and without a core hole, corrected on a surface for the hole's periodic images. Each functional takes the same structure, which r²SCAN+rVV10 in our DFT code relaxed, mostly from a learned potential's proposal. Each element's binding energies are tied to one measured line, so the functionals' agreement on their size shows little, and it's their changes between members that test them. The runs have a frozen core, and on our test molecules r²SCAN's 2p shifts of Al, Si, P and S were on average 6 to 7% larger than all-electron PySCF's, by up to 0.6 eV, and some metals' were off by as large a share or more. A small shift whose initial- and final-state parts nearly cancel can be off by a larger one. A member with unlike atoms of an element gives the sort that its note names. Unless the quantity names an element, that atom can be of another element from one member to the next, as the one that binds comes first. Outside metals each face has its own zero, its vacuum level, so a change of binding energy between faces includes that of their potentials, and spectra wouldn't show it as it stands. Members can differ in their site and coverage, and their own records have the known errors."], "members": [{"member": "bare β-Ga₂O₃(010)", "note": "2p3/2 of Cl, bonded to 2 Ga of the surface; counted from free HfCl4's Cl bonded to Hf; its sort is unchecked against measurements", "r²SCAN": -0.48, "HSE06": -0.47, "PBEsol": -0.52}, {"member": "fluorinated β-Ga₂O₃(010), with 2.9 terminal F and 8.7 bridging F per nm²", "note": "2p3/2 of Cl, bonded to 2 Ga of the surface; counted from free HfCl4's Cl bonded to Hf; its sort is unchecked against measurements", "r²SCAN": -0.16, "HSE06": -0.13, "PBEsol": -0.2}], "agreement": {"margin": 0.1, "all methods": {"on_each_member's_sign": {"agree": 2, "disagree": 0}, "on_each_pair's_order": {"agree": 1, "disagree": 0}}, "HSE06 against r²SCAN": {"on_each_member's_sign": {"agree": 2, "disagree": 0}, "on_each_pair's_order": {"agree": 1, "disagree": 0}, "mean_difference": 0.02, "mean_absolute_difference_as_percent_of_the_mean_size": 6.3, "mean_absolute_difference_in_changes_between_members_as_percent_of_their_mean_size": 6.2}, "PBEsol against r²SCAN": {"on_each_member's_sign": {"agree": 2, "disagree": 0}, "on_each_pair's_order": {"agree": 1, "disagree": 0}, "mean_difference": -0.04, "mean_absolute_difference_as_percent_of_the_mean_size": 12.5, "mean_absolute_difference_in_changes_between_members_as_percent_of_their_mean_size": 0.0}}}, {"quantity": "shift from the substrate's own line, of a surface atom that the species has changed, in eV", "methods_and_checks": ["Plane-wave PAW DFT in VASP 6.6.1, as the difference of total energies with and without a core hole, corrected on a surface for the hole's periodic images. Each functional takes the same structure, which r²SCAN+rVV10 in our DFT code relaxed, mostly from a learned potential's proposal. Each element's binding energies are tied to one measured line, so the functionals' agreement on their size shows little, and it's their changes between members that test them. The runs have a frozen core, and on our test molecules r²SCAN's 2p shifts of Al, Si, P and S were on average 6 to 7% larger than all-electron PySCF's, by up to 0.6 eV, and some metals' were off by as large a share or more. A small shift whose initial- and final-state parts nearly cancel can be off by a larger one. A member with unlike atoms of an element gives the sort that its note names. Unless the quantity names an element, that atom can be of another element from one member to the next, as the one that binds comes first. Outside metals each face has its own zero, its vacuum level, so a change of binding energy between faces includes that of their potentials, and spectra wouldn't show it as it stands. Members can differ in their site and coverage, and their own records have the known errors."], "members": [{"member": "bare β-Ga₂O₃(010)", "note": "2p3/2 of surface Ga bonded to 3 O, and to Cl of the species; the mean of 2 at 0.14 and 1 at 0.70 in r²SCAN; its sort is unchecked against measurements", "r²SCAN": 0.33, "HSE06": 0.31, "PBEsol": 0.32}, {"member": "fluorinated β-Ga₂O₃(010), with 2.9 terminal F and 8.7 bridging F per nm²", "note": "2p3/2 of surface Ga bonded to 2 O and 2 F, and to Cl of the species; its sort is unchecked against measurements", "r²SCAN": 0.53, "HSE06": 0.51, "PBEsol": 0.49}], "agreement": {"margin": 0.1, "all methods": {"on_each_member's_sign": {"agree": 2, "disagree": 0}, "on_each_pair's_order": {"agree": 1, "disagree": 0}}, "HSE06 against r²SCAN": {"on_each_member's_sign": {"agree": 2, "disagree": 0}, "on_each_pair's_order": {"agree": 1, "disagree": 0}, "mean_difference": -0.02, "mean_absolute_difference_as_percent_of_the_mean_size": 4.7, "mean_absolute_difference_in_changes_between_members_as_percent_of_their_mean_size": 0.0}, "PBEsol against r²SCAN": {"on_each_member's_sign": {"agree": 2, "disagree": 0}, "on_each_pair's_order": {"agree": 1, "disagree": 0}, "mean_difference": -0.025, "mean_absolute_difference_as_percent_of_the_mean_size": 5.8, "mean_absolute_difference_in_changes_between_members_as_percent_of_their_mean_size": 15.0}}}]}